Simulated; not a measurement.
{"subject": "Diffusion of one Mo adatom on two layers of pseudomorphic Ag on Ru(0001)", "series": ["Adatoms on two layers of pseudomorphic Ag on Ru(0001), in which the adatom changes", "Mo adatoms on Ru(0001), with a pseudomorphic cap beneath them, in which the cap changes"], "substrate": "The cell has Ag₃₂Ru₄₈ and one adatom, in 10.79 × 10.79 Å at 60°, and is 24.0 Å high. It was cut from the hcp crystal (a = 2.697 Å in r²SCAN+rVV10, and r²SCAN+rVV10's c/a of 1.577), with close-packed rows along x, and its lowest 32 atoms are held. The added element's arrangement is a chosen model, begun on the sites that continue the metal's own stacking, and wasn't compared with others, such as mixed, clustered or misfitted ones. The clean slab was relaxed in each semilocal method, also from one random shake, which found nothing lower by over 0.02 eV. The lowest site's slab was also relaxed without its adatom. That found nothing lower in r²SCAN+rVV10 and PBEsol. It ended under that clean slab, by 0.51 eV in RPBE (with atoms moved by up to 1.3 Å). So there adsorption energies count from that reconstructed layer, which this cell's size may select, and whose arrangement the site may or may not share. The clean surface's other values, the changes from it and the names of places are of the first structure. No other reconstruction was tried, whatever the real face does.", "method": {"r²SCAN+rVV10": "Plane-wave PAW in the DFT code, with a cutoff of 450 eV (the middle of a smooth one), 3 × 3 k-points centred on Γ, Gaussian smearing of 0.15 eV extrapolated to zero, and a dipole correction. Spin is collinear, with a free moment. Each site and saddle is converged to 0.03 eV/Å on DFT's own forces, and each saddle's DFT curvature along its path is negative or nearly zero, unless a doubt says otherwise. Forces had an SCF tolerance of 1e-6 eV an atom, which is looser than the default. Each energy had the default, and the program's search for lower electronic states.", "PBEsol": "Converged in the same way at its own lattice constant (-0.2%), with a cutoff of 420 eV. Its points began at r²SCAN+rVV10's, and it had no search of its own for other sites or paths.", "RPBE": "Converged in the same way at its own lattice constant (+1.4%), with a cutoff of 420 eV. r²SCAN+rVV10's points didn't give its barriers, so it had a search of its own, from those paths.", "search": "The learned potential PET-MAD-S v1.6.0 and then PET-OMat-S v1.0.0, corrected to this case's 32 r²SCAN+rVV10 points, proposed the structures. From 6 unlike places it found 2 sites and traced 2 paths between sites, and 6 exchanges with one surface atom, of which DFT followed the lowest if it came within about 0.6 eV of the hops. Every energy here is DFT's, but which sites a saddle joins, and the stability of each point in other directions, rest on that corrected potential. An exchange that DFT didn't follow can still end far below the adatom's lowest site.", "left_out": "The energies have no zero-point or thermal part, and no spin–orbit coupling. The cell is neutral, and the surface has no defects but those named."}, "known_errors": ["No measurement on a strained, capped, alloyed or partly covered metal was compared. Against 87 measured barriers on flat faces, mostly of metals, r²SCAN+rVV10's median error is 26% (0.08 eV), more often too high than too low, which misses our mark of 20%. Between cases that share an adatom or a substrate and differ by over 0.1 eV, it has the right order in 169 of 186 pairs, with a mean error of 47% of the mean difference. The measurements have errors too, and those of different laboratories sometimes differ severalfold. On the 67 that all three have, the median errors are 25% in r²SCAN+rVV10, 26% in PBEsol and 19% in RPBE.", "Against 26 measured adsorption energies of metal atoms, nearly all on metals, r²SCAN+rVV10's median error is 26% (0.53 eV; always guessing the measured median gives 15%), and it binds too strongly in 21. That misses our mark of 10%.", "A harder search from other starts, begun on another potential, was made for 24 random cases of this sort. It changed none of 31 barriers by over 0.03 eV, and 2 more had a value in only one of the searches. Rearranged structures are only met by chance, and it met one over 0.1 eV below the usual search's lowest in 1 of those cases. In one its lowest site was 1.6 eV (20%) higher.", "In 15 random cases on flat metals, two more layers with a finer k-mesh and more vacuum changed barriers by a mean of 0.01 eV (2% of their mean size) and at most 0.03 eV, and adsorption energies by a mean of 0.04 eV (1% or less of their mean size) and at most 0.14 eV. In 1 case the larger cell gave no barrier. In one more the two cells' lowest sites were unlike structures, 2.8 eV apart.", "In 11 random cases on flat metals, a wider cell changed barriers by a mean of 0.01 eV (3% of their mean size) and at most 0.07 eV, and adsorption energies by a mean of 0.04 eV (1% of their mean size) and at most 0.11 eV. In one more the two cells' lowest sites were unlike structures, 1.1 eV apart."], "meanings": "An adsorption energy is from the clean slab and the free atom, and is negative where the atom binds. A barrier for hopping is the highest saddle on the lowest route that was found from the adatom's lowest site to a copy of it, less that site's energy. A structure counts as rearranged, and not as a site, if an atom of the slab has left its place, or if the adatom lies over 2 Å below where it would touch the slab from above (by covalent radii). In an exchange the adatom takes a surface atom's place, and that atom becomes the adatom. Its barrier also counts from the lowest site.", "doubts": ["Some of these results are doubtful; see the notes after them."], "energies_eV": {"barrier for hopping, in the easiest direction": {"r²SCAN+rVV10": 0.015, "PBEsol": 0.035}, "barrier for exchange with a surface atom": {"RPBE": 0.161}, "adsorption energy": {"r²SCAN+rVV10": -2.034, "PBEsol": -2.288, "RPBE": -2.093}, "adsorption energy in the rearranged structure": {"r²SCAN+rVV10": -2.232}}, "not_found": ["The barrier for hopping in the easiest direction isn't given in RPBE, as RPBE's lowest route is at its top mostly a shift of the whole reconstructed layer, and not a move of the adatom. That route's top lies 0.26 eV above the site."], "agreement_between_methods": ["The barrier for hopping spans 0.020 eV among these 2 methods, or 80% of their mean size.", "The adsorption energy spans 0.254 eV among these 3 methods, or 12% of their mean size.", "They agree on the sign of each energy that more than one of them gives."], "rates_per_second": {"about": "At 25, 100, 250 and 400 °C, for crossing one copy of that saddle from the site that its barrier counts from, by transition-state theory with no tunnelling or recrossing. The prefactors haven't been checked against measurements, and an error of 0.1 eV in a barrier changes a rate 49-fold at 25 °C and 5.6-fold at 400 °C.", "hopping, in the easiest direction": {"prefactor": "6.2e12, 7.8e12, 1.1e13, 1.4e13 (assumed to be kT/h, so these rates may be tenfold off or more)", "note": "The barrier is under 3 kT from 25 °C in r²SCAN+rVV10 and PBEsol. The motion is then no longer by separate hops, and the rate is only a scale.", "r²SCAN+rVV10": "3.5e12, 4.9e12, 7.8e12, 1.1e13", "PBEsol": "1.6e12, 2.6e12, 5.0e12, 7.7e12", "fastest_over_slowest": "2.2, 1.9, 1.6, 1.4"}, "exchange with a surface atom": {"prefactor": "6.2e12, 7.8e12, 1.1e13, 1.4e13 (assumed to be kT/h, so these rates may be tenfold off or more)", "note": "The barrier is under 3 kT from 400 °C in RPBE. The motion is then no longer by separate hops, and the rate is only a scale.", "RPBE": "1.2e10, 5.2e10, 3.1e11, 8.7e11"}}, "routes_in_r²SCAN+rVV10": {"barrier for hopping, in the easiest direction": "Routes of this height span the whole plane. On the corrected potential one of them has 3 moves, of 0.8, 1.0 and 1.0 Å, and advances by (1.4, -2.3) Å. At its highest saddle it is mostly the surface's atoms that move."}, "sites_and_saddles_in_r²SCAN+rVV10": {"lowest site": {"nearest_neighbours_A": "1 Ag at 2.80, 1 Ag at 2.81, 1 Ag at 2.94, 1 Ag at 3.06", "height_over_the_clean_slab's_outermost_atom_A": 2.26, "most_displaced_atom_of_the_slab": "Ag, by 0.72 Å", "adatom's_Bader_charge_e": 0.43, "adatom's_Hirshfeld_moment_muB": 4.53, "cell's_moment_muB": 4.79, "change_in_the_work_function_eV": -0.65, "atoms_around_the_adatom_A": "Mo 0.00 0.00 0.00; Ag -0.32 1.36 -2.43; Ag 1.03 -0.98 -2.42; Ag -1.69 -0.99 -2.19; Ag 2.30 1.31 -1.53; Ag -3.05 1.34 -2.19; Ag -0.35 -3.33 -2.19"}, "saddle of the hop": {"energy_over_the_lowest_site_eV": 0.015, "nearest_neighbours_A": "1 Ag at 2.76, 1 Ag at 2.86, 1 Ag at 2.94, 1 Ag at 3.11", "height_over_the_clean_slab's_outermost_atom_A": 2.25, "most_displaced_atom_of_the_slab": "Ag, by 0.71 Å", "adatom's_Bader_charge_e": 0.43, "adatom's_Hirshfeld_moment_muB": 4.52, "cell's_moment_muB": 4.8, "change_in_the_work_function_eV": -0.64, "adatom's_rough_share_of_the_motion_along_the_path": 0.18, "atoms_around_the_adatom_A": "Mo 0.00 0.00 0.00; Ag -0.92 0.74 -2.49; Ag 0.44 -1.61 -2.33; Ag 1.80 0.73 -2.20; Ag -2.19 -1.57 -1.55; Ag 0.45 3.05 -1.85; Ag 3.17 -1.60 -2.22"}, "other site 1": {"energy_over_the_lowest_site_eV": 0.009, "nearest_neighbours_A": "1 Ag at 2.74, 2 Ag at 2.91, 2 Ag at 3.22", "height_over_the_clean_slab's_outermost_atom_A": 2.24, "most_displaced_atom_of_the_slab": "Ag, by 0.71 Å", "adatom's_Bader_charge_e": 0.43, "adatom's_Hirshfeld_moment_muB": 4.48, "cell's_moment_muB": 4.8, "change_in_the_work_function_eV": -0.62, "atoms_around_the_adatom_A": "Mo 0.00 0.00 0.00; Ag 0.93 0.54 -2.51; Ag -0.43 -1.81 -2.24; Ag -1.78 0.53 -2.24; Ag 2.21 -1.77 -1.54; Ag -0.43 2.80 -1.54"}, "rearranged structure": {"energy_over_the_lowest_site_eV": -0.198, "nearest_neighbours_A": "1 Ag at 2.75, 2 Ag at 2.91, 2 Ag at 2.96, 2 Ag at 3.12", "height_over_the_clean_slab's_outermost_atom_A": 1.61, "most_displaced_atom_of_the_slab": "Ag, by 1.64 Å, with its neighbours 2 Ag at 2.66, 3 Ag at 2.69, 1 Mo at 2.75, 1 Ag at 2.88, 2 Ag at 2.90 Å", "adatom's_Bader_charge_e": 0.49, "adatom's_Hirshfeld_moment_muB": 4.08, "cell's_moment_muB": 4.72, "change_in_the_work_function_eV": -0.38, "atoms_around_the_adatom_A": "Mo 0.00 0.00 0.00; Ag 1.59 0.92 -2.05; Ag -1.11 -2.18 -1.56; Ag -2.45 0.13 -1.56; Ag 1.56 -1.95 -1.59; Ag -0.91 2.33 -1.59; Ag 3.12 0.00 -0.09; Ag 1.56 2.70 -0.09"}}, "in_the_other_searches": {"RPBE": {"lowest site": {"nearest_neighbours_A": "1 Ag at 2.73, 2 Ag at 3.01, 2 Ag at 3.14, 2 Ag at 3.23", "size_of_the_adatom's_moment_muB": 4.12}, "saddle of the easiest hop": {"nearest_neighbours_A": "1 Ag at 2.72, 2 Ag at 3.03, 1 Ag at 3.11, 1 Ag at 3.12, 1 Ag at 3.22, 1 Ag at 3.25", "size_of_the_adatom's_moment_muB": 4.13}}}, "clean_surface": {"work_function_eV": {"r²SCAN+rVV10": 4.69, "PBEsol": 4.76, "RPBE": 4.45}, "top_layer's_d_band_centre_from_the_Fermi_level_eV": {"r²SCAN+rVV10": {"Ag": -4.66}}}, "free_atom": {"moment_muB": {"r²SCAN+rVV10": 6.0, "PBEsol": 6.0, "RPBE": 6.0}}, "notes_on_the_results": {"doubts": ["r²SCAN+rVV10 converged on a lower minimum than the one given, which the search's last paths don't include, so it may have missed a lower site.", "RPBE converged on a lower minimum than the one given, which the search's last paths don't include, so it may have missed a lower site.", "The search met a structure in which the atom has gone beneath the surface, or displaced or reacted with its atoms, and which is 0.20 eV lower in r²SCAN+rVV10 and 0.99 eV lower in RPBE. So any barriers are those of a metastable adatom, and the barrier to that structure, which wasn't calculated, may be lower."]}, "run_times": ["r²SCAN+rVV10 relaxation of a bulk metal in the DFT code (2 atoms): 12 s on 8 vCPUs (AMD EPYC).", "r²SCAN+rVV10 relaxation of a clean slab (80 atoms): 491 s on 16 vCPUs (AMD EPYC).", "search for sites and paths on the learned potential PET-MAD-S v1.6.0 (81 atoms): 459 s on 8 vCPUs (AMD EPYC).", "r²SCAN+rVV10 single points that steer the search in the DFT code, 9 runs (81 atoms): 205 to 447 s each on 16 vCPUs (AMD EPYC, Intel Xeon).", "search for sites and paths on the learned potential PET-OMat-S v1.0.0, corrected to the DFT points so far, 13 runs (81 atoms): 328 to 1,559 s each on 8 vCPUs (AMD EPYC, Intel Xeon).", "r²SCAN+rVV10 points that settle a minimum, and its search for lower states, in the DFT code, 4 runs (81 atoms): 452 to 829 s each on 16 vCPUs (AMD EPYC).", "r²SCAN+rVV10 points that settle a saddle, and its search for lower states, in the DFT code, 3 runs (81 atoms): 529 to 2,915 s each on 16 vCPUs (AMD EPYC, AMD EPYC 9755, Intel Xeon).", "r²SCAN+rVV10 single point of a clean slab, with the search for lower states, in the DFT code (80 atoms): 722 s on 16 vCPUs (AMD EPYC).", "r²SCAN+rVV10 states of a free atom in the DFT code (1 atoms): 25 s on 8 vCPUs (AMD EPYC).", "PBEsol relaxation of a bulk metal in the DFT code (2 atoms): 8 s on 8 vCPUs (AMD EPYC).", "PBEsol relaxation of a clean slab, 2 runs (80 atoms): 27 to 258 s each on 16 vCPUs (AMD EPYC).", "PBEsol single point of a clean slab, with the search for lower states, in the DFT code (80 atoms): 437 s on 16 vCPUs (AMD EPYC).", "PBEsol states of a free atom in the DFT code (1 atoms): 10 s on 8 vCPUs (AMD EPYC).", "PBEsol points that settle a minimum, and its search for lower states, in the DFT code, 2 runs (81 atoms): 1,180 to 1,782 s each on 16 vCPUs (AMD EPYC 9755, Intel Xeon).", "PBEsol points that settle a saddle, and its search for lower states, in the DFT code, 2 runs (81 atoms): 750 to 916 s each on 16 vCPUs (AMD EPYC 9755).", "RPBE relaxation of a bulk metal in the DFT code (2 atoms): 8 s on 8 vCPUs (AMD EPYC).", "RPBE relaxation of a clean slab, 2 runs (80 atoms): 24 to 247 s each on 16 vCPUs (AMD EPYC).", "RPBE single point of a clean slab, with the search for lower states, in the DFT code (80 atoms): 460 s on 16 vCPUs (AMD EPYC).", "RPBE states of a free atom in the DFT code (1 atoms): 9 s on 8 vCPUs (AMD EPYC).", "RPBE points that settle a minimum, and its search for lower states, in the DFT code, 7 runs (81 atoms): 450 to 1,277 s each on 16 vCPUs (AMD EPYC, AMD EPYC 9755, Intel Xeon, Intel Xeon 6975P-C).", "RPBE points that settle a saddle, and its search for lower states, in the DFT code, 8 runs (81 atoms): 296 to 769 s each on 16 vCPUs (AMD EPYC, Intel Xeon, Intel Xeon 6975P-C).", "RPBE single points that steer the search in the DFT code, 18 runs (81 atoms): 124 to 603 s each on 16 vCPUs (AMD EPYC, AMD EPYC 9755, Intel Xeon, Intel Xeon 6975P-C).", "search for sites and paths on the learned potential PET-OMat-S v1.0.0, corrected to the DFT points so far (81 atoms): 663 s on 16 vCPUs (AMD EPYC).", "RPBE single points that steer the search in the DFT code (81 atoms): 11 s on one H100.", "RPBE points that settle a saddle, and its search for lower states, in the DFT code (81 atoms): 34 s on one H100.", "r²SCAN+rVV10 points that settle a minimum, and its search for lower states, in the DFT code (81 atoms): 74 s on one H100.", "PBEsol points that settle a minimum, and its search for lower states, in the DFT code (81 atoms): 71 s on one H100.", "r²SCAN+rVV10 relaxation of a clean slab (80 atoms): 13 s on one H100.", "r²SCAN+rVV10 single point of a clean slab, with the search for lower states, in the DFT code (80 atoms): 55 s on one H100.", "PBEsol relaxation of a clean slab (80 atoms): 10 s on one H100.", "PBEsol single point of a clean slab, with the search for lower states, in the DFT code (80 atoms): 20 s on one H100.", "RPBE relaxation of a clean slab (80 atoms): 12 s on one H100.", "RPBE single point of a clean slab, with the search for lower states, in the DFT code (80 atoms): 31 s on one H100."]}